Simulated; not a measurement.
{"formula": "LaSc3", "space_group": "P-6m2", "property": "a calculation that gave no result", "of": {"calculation": "magnetocrystalline anisotropy", "settings": {"functional": "r2SCAN", "self-consistent": false}}, "method": {"name": "magnetocrystalline anisotropy, for the crystal as relaxed in r²SCAN", "program": "dft"}, "notes": ["The remaining notes are on the crystal's structure and ground state.", "r²SCAN can give a metal moments that are too large, or that the real one lacks, and can choose the wrong order."], "structure": {"cell": {"a": 3.412, "c": 11.015}, "sites": [["La", "1a", 0, 0, 0], ["Sc", "1b", 0, 0, 0.5], ["Sc", "2h", "1/3", "2/3", 0.2694]], "relaxed_in": "r²SCAN", "starting_structure": "a calculated one from the Alexandria database"}, "ground_state": {"method": "r²SCAN", "program": "dft", "energy_above_hull_meV_per_atom": 87, "magnetic_order": "antiferromagnetic"}, "notes_on_the_results": {"notes": ["The anisotropy is not settled, since the spins' response to spin–orbit coupling could not be solved."]}, "run_times": {"this_calculation": ["r²SCAN single point with force-theorem magnetic anisotropy, stopped by an error (8 atoms, 242 k-points, spin-polarised): 62 s on 16 vCPUs (Intel Xeon)."]}}